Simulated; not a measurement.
{"material": "amorphous B₀.₆Ga₀.₄O₁.₅ on monolayer MoS₂", "family": "amorphous insulators on monolayer channels", "design": {"channel": "MoS2", "host": "B", "guest": "Ga", "share": 0.4, "nitrogen": 0}, "what": "one periodic stack of amorphous B₀.₆Ga₀.₄O₁.₅ and monolayer MoS₂, with two interfaces", "formula": "Ga23Mo12B35H8O91S24", "method": "A stack is periodic, with one perfect trigonal prismatic sheet of 12 formula units between the two faces of a film of the insulator. The film was melted and quenched alone by the learned potential PET-MAD, with every mass set to 25 u, and four hydrogens on each face, which extra anions balance (two H₂O in an oxide). Restraints kept it within 21 Å, the anions apart, and each hydrogen on an anion near its face. That potential, with D3's dispersion, laid the sheet on the film and set the stack's height. Then r²SCAN+rVV10 relaxed its atoms for up to about eight steps at Γ, and r²SCAN at one other k-point lined up the sheet and the film's middle by the potentials at their atoms. The insulator's edges are medians over 6 cells of the glass alone, which PET-MAD quenched and r²SCAN relaxed. They are from PBE0 with 1/ε∞ of exact exchange, in one snapshot of PET-MAD's zero-point and 300 K vibrations. The sheet is cut from the 2H crystal, as r²SCAN+rVV10 relaxes that. Its edges are the free sheet's in HSE06, each moved as spin–orbit coupling moves r²SCAN's. The code is our DFT code, but for the crystal, the spin–orbit shifts and the glass's ε∞, which are VASP's.", "check_against_measurements": {"summary": "This method failed its check, against 20 barriers for holes by photoemission on MoS₂ and WS₂ of one or more layers. A change of insulator was 1.31 eV off (root mean square), where 0.5 was allowed and predicting no change gives 1.28. The values were 1.0 eV off, and the worst, one each of TiO₂ and ZnO, 2.5 eV. Three changes of channel on silica were 0.95 eV off, against 0.57. Six conduction edges by internal photoemission were from 0.4 eV too low to 1.4 eV too high. These figures are from before hydrogen was tethered to the anions in the melt. The channel's gap, which the barrier for electrons subtracts, is unchecked, as are the density, the permittivity and the bonds.", "properties": {}}, "caveats": ["The barriers rest on the dipoles of the film's faces, which the potential and the assumed amount of hydrogen set, and the standard errors leave that out. The potential feels no long-range field, and nothing keeps a film unpolarised. So a stack's barriers are for the film's middle, between faces whose own can differ by 2 eV. An insulator that is grown on a sheet may meet it quite differently, and its screening of the sheet's gap isn't included.", "A stack has a gap if r²SCAN gives it over 0.3 eV at its one k-point. The others are averaged in, and the mean is unsound if they are the majority.", "By our own rule, a cell is partly crystallised if its cations' strongest Bragg peak is over half a perfect crystal's. Glassy ones have 0.15 to 0.4 of it, and some lie between.", "The hybrid's gaps of these glasses can miss those of real films by about 2 eV either way. Silica's is 9.9 eV against a measured 8.9 (Afanas'ev and Stesmans, 2000).", "The quick quench leaves defects in some films, such as molecules of water, or silicon with under four anions."], "this_stack": {"electron_barrier_ev": 1.859, "hole_barrier_ev": 3.4, "r2scan_gap_at_one_k_point_ev": 2.144}, "mean_of_all_stacks": {"electron_barrier_ev": 1.578, "hole_barrier_ev": 3.681, "percent_with_a_gap": 100.0}, "partly_crystallised": false, "strongest_bragg_peak_of_the_cations": 0.178, "closest_pair_across_without_hydrogen": {"atoms": "S–O", "angstrom": 2.86}, "hydrogens_on_no_anion": 0, "oxygens_with_two_or_more_hydrogens": 1, "quench_ps": 15.0, "structure_from_learned_potential": {"lattice_angstrom": [[11.0, 0.0, 0.0], [-5.5, 9.526, 0.0], [0.0, 0.0, 28.201]], "sites_fractional": [["Mo", 0.1665, 0.6699, 0.0558], ["S", 0.8345, 0.3373, 0.9996], ["S", 0.8346, 0.3377, 0.11], ["Mo", 0.3337, 0.0042, 0.0555], ["S", 0.0017, 0.6711, 0.0001], ["S", 0.9997, 0.6703, 0.1104], ["Mo", 0.1675, 0.1705, 0.0545], ["S", 0.8351, 0.8379, 0.9999], ["S", 0.834, 0.8373, 0.1102], ["Mo", 0.3349, 0.5043, 0.0541], ["S", 0.0002, 0.1705, 0.9996], ["S", 0.0006, 0.1709, 0.1096], ["Mo", 0.5013, 0.8378, 0.0553], ["S", 0.167, 0.5049, 0.9998], ["S", 0.1681, 0.5027, 0.11], ["Mo", 0.5028, 0.3379, 0.0538], ["S", 0.1674, 0.0029, 0.9998], ["S", 0.167, 0.005, 0.1104], ["Mo", 0.6685, 0.6708, 0.0547], ["S", 0.3348, 0.3374, 0.9989], ["S", 0.3377, 0.339, 0.1082], ["Mo", 0.8343, 0.0041, 0.0551], ["S", 0.5025, 0.6722, 0.9997], ["S", 0.5014, 0.6702, 0.1098], ["Mo", 0.6684, 0.1711, 0.0549], ["S", 0.3319, 0.8364, 0.0013], ["S", 0.3341, 0.8378, 0.1109], ["Mo", 0.8345, 0.5038, 0.0548], ["S", 0.501, 0.169, 0.9995], ["S", 0.5021, 0.1727, 0.1099], ["Mo", 0.0009, 0.8372, 0.0552], ["S", 0.6695, 0.5052, 0.9992], ["S", 0.6677, 0.5038, 0.1095], ["Mo", 0.0006, 0.3371, 0.0548], ["S", 0.6689, 0.0047, 0.0003], ["S", 0.6681, 0.0053, 0.1103], ["O", 0.2759, 0.2123, 0.6316], ["O", 0.2746, 0.6414, 0.5379], ["Ga", 0.4378, 0.4494, 0.758], ["B", 0.8277, 0.142, 0.4487], ["O", 0.4833, 0.8569, 0.9187], ["O", 0.552, 0.0333, 0.3475], ["B", 0.0278, 0.7543, 0.4769], ["B", 0.9984, 0.443, 0.6984], ["B", 0.6851, 0.453, 0.7757], ["B", 0.8464, 0.8404, 0.617], ["B", 0.2621, 0.9445, 0.8446], ["O", 0.2053, 0.1929, 0.4009], ["O", 0.1519, 0.4595, 0.3702], ["B", 0.1276, 0.5993, 0.4638], ["O", 0.606, 0.1039, 0.2678], ["O", 0.3657, 0.2499, 0.7464], ["O", 0.7402, 0.9259, 0.8567], ["O", 0.3042, 0.8589, 0.2827], ["O", 0.4253, 0.1135, 0.6253], ["O", 0.5777, 0.9083, 0.5195], ["O", 0.5778, 0.7105, 0.6771], ["B", 0.4509, 0.9594, 0.3825], ["O", 0.8669, 0.8952, 0.7915], ["Ga", 0.6349, 0.8389, 0.5691], ["O", 0.1491, 0.2476, 0.7337], ["O", 0.0284, 0.255, 0.2425], ["O", 0.0174, 0.4872, 0.4837], ["Ga", 0.2028, 0.1857, 0.3373], ["Ga", 0.1909, 0.8745, 0.3382], ["B", 0.5817, 0.3902, 0.47], ["O", 0.7737, 0.7067, 0.373], ["O", 0.6787, 0.1225, 0.849], ["Ga", 0.1781, 0.2831, 0.6031], ["O", 0.0345, 0.816, 0.5188], ["O", 0.993, 0.2134, 0.5974], ["O", 0.9051, 0.9821, 0.6261], ["O", 0.8274, 0.4965, 0.7753], ["B", 0.9884, 0.2404, 0.289], ["O", 0.6161, 0.3204, 0.7986], ["O", 0.8884, 0.2464, 0.4158], ["O", 0.5358, 0.6168, 0.8643], ["O", 0.6496, 0.8874, 0.7796], ["B", 0.7036, 0.1232, 0.7325], ["O", 0.1444, 0.0005, 0.3136], ["O", 0.394, 0.5921, 0.3862], ["O", 0.7478, 0.7712, 0.5829], ["O", 0.8074, 0.8206, 0.2973], ["B", 0.5487, 0.1117, 0.3101], ["O", 0.1304, 0.7271, 0.4616], ["O", 0.2964, 0.8361, 0.5811], ["Ga", 0.3437, 0.5233, 0.5468], ["Ga", 0.0306, 0.8963, 0.7859], ["O", 0.1522, 0.0356, 0.7473], ["Ga", 0.5929, 0.8842, 0.4571], ["B", 0.0882, 0.086, 0.4222], ["O", 0.478, 0.8838, 0.4142], ["O", 0.5178, 0.0946, 0.4948], ["Ga", 0.5692, 0.7877, 0.8792], ["O", 0.7087, 0.0411, 0.6979], ["B", 0.3291, 0.7948, 0.7035], ["O", 0.9236, 0.3053, 0.3074], ["O", 0.0421, 0.7051, 0.3418], ["O", 0.4458, 0.2688, 0.4782], ["O", 0.4557, 0.7507, 0.5959], ["Ga", 0.3974, 0.6155, 0.6559], ["Ga", 0.4823, 0.9182, 0.7885], ["O", 0.2866, 0.6952, 0.6687], ["O", 0.6396, 0.2143, 0.5816], ["O", 0.2979, 0.505, 0.887], ["O", 0.1831, 0.97, 0.612], ["B", 0.9551, 0.601, 0.7538], ["O", 0.3084, 0.9082, 0.8855], ["Ga", 0.9637, 0.3779, 0.3658], ["O", 0.7327, 0.0213, 0.2252], ["B", 0.4323, 0.1413, 0.4984], ["B", 0.7233, 0.7466, 0.3335], ["B", 0.0749, 0.1712, 0.222], ["O", 0.0933, 0.398, 0.6925], ["O", 0.395, 0.1714, 0.237], ["Ga", 0.1957, 0.8167, 0.6428], ["B", 0.3429, 0.7435, 0.5697], ["B", 0.5688, 0.2055, 0.6214], ["O", 0.0301, 0.6612, 0.6322], ["O", 0.5802, 0.5078, 0.4558], ["O", 0.332, 0.4763, 0.7118], ["O", 0.5107, 0.8568, 0.2569], ["O", 0.3721, 0.7166, 0.3224], ["Ga", 0.1959, 0.9074, 0.5507], ["B", 0.4, 0.8594, 0.8837], ["O", 0.2471, 0.3308, 0.537], ["O", 0.9015, 0.3875, 0.8582], ["O", 0.5156, 0.612, 0.5188], ["B", 0.4542, 0.6736, 0.3478], ["Ga", 0.6598, 0.1055, 0.5374], ["O", 0.3579, 0.442, 0.814], ["O", 0.2838, 0.888, 0.6997], ["B", 0.5788, 0.6167, 0.4775], ["O", 0.7987, 0.1934, 0.4898], ["O", 0.4233, 0.807, 0.8411], ["B", 0.402, 0.8102, 0.2875], ["Ga", 0.9062, 0.642, 0.3845], ["O", 0.6532, 0.7482, 0.4553], ["O", 0.3673, 0.0058, 0.8083], ["Ga", 0.6198, 0.8559, 0.7132], ["B", 0.9055, 0.6542, 0.6395], ["B", 0.2977, 0.1048, 0.6236], ["Ga", 0.832, 0.8381, 0.4267], ["O", 0.868, 0.4607, 0.3945], ["B", 0.4111, 0.2226, 0.2821], ["O", 0.8803, 0.382, 0.6716], ["O", 0.003, 0.7353, 0.759], ["B", 0.3979, 0.5199, 0.8543], ["O", 0.8997, 0.7746, 0.6433], ["O", 0.2997, 0.0796, 0.5202], ["Ga", 0.8485, 0.3751, 0.4579], ["Ga", 0.975, 0.9718, 0.2884], ["O", 0.0206, 0.1519, 0.3172], ["O", 0.0284, 0.5471, 0.7311], ["O", 0.3448, 0.2921, 0.2981], ["B", 0.7718, 0.4009, 0.6584], ["O", 0.3072, 0.4751, 0.6114], ["Ga", 0.7889, 0.3045, 0.8087], ["O", 0.0794, 0.0948, 0.4704], ["B", 0.1899, 0.3757, 0.714], ["O", 0.6251, 0.5184, 0.7556], ["O", 0.7828, 0.0031, 0.4414], ["B", 0.2545, 0.5469, 0.3994], ["O", 0.4233, 0.8002, 0.7367], ["O", 0.7854, 0.5265, 0.6461], ["O", 0.0139, 0.0307, 0.2274], ["O", 0.1332, 0.922, 0.8404], ["O", 0.325, 0.9542, 0.382], ["O", 0.8135, 0.2254, 0.7564], ["O", 0.4876, 0.1926, 0.3144], ["O", 0.5643, 0.0845, 0.7503], ["O", 0.6951, 0.3822, 0.477], ["Ga", 0.4586, 0.1643, 0.7704], ["O", 0.6369, 0.287, 0.6605], ["O", 0.9167, 0.7247, 0.4459], ["O", 0.5871, 0.7169, 0.333], ["O", 0.9884, 0.9738, 0.3978], ["O", 0.197, 0.2396, 0.1957], ["O", 0.7535, 0.0363, 0.5829], ["B", 0.6175, 0.9945, 0.2504], ["O", 0.2382, 0.5948, 0.4422], ["Ga", 0.248, 0.2113, 0.4945], ["B", 0.885, 0.0805, 0.6028], ["B", 0.7598, 0.9025, 0.8092], ["B", 0.215, 0.1718, 0.7421], ["H", 0.7337, 0.9383, 0.215], ["H", 0.2329, 0.3393, 0.1965], ["H", 0.3276, 0.9287, 0.258], ["H", 0.33, 0.1898, 0.2192], ["H", 0.7174, 0.0551, 0.8531], ["H", 0.6735, 0.1524, 0.8808], ["H", 0.9437, 0.488, 0.8575], ["H", 0.204, 0.4412, 0.8762]]}, "structure_after_r2scan": {"lattice_angstrom": [[11.0, 0.0, 0.0], [-5.5, 9.526, 0.0], [0.0, 0.0, 28.201]], "sites_fractional": [["Mo", 0.1944, 0.7172, 0.058], ["S", 0.8614, 0.3837, 0.0022], ["S", 0.8618, 0.3837, 0.1129], ["Mo", 0.361, 0.0508, 0.0581], ["S", 0.0283, 0.717, 0.0022], ["S", 0.0276, 0.7172, 0.1131], ["Mo", 0.1948, 0.217, 0.0573], ["S", 0.8614, 0.8838, 0.002], ["S", 0.8613, 0.8838, 0.1129], ["Mo", 0.3615, 0.5511, 0.0569], ["S", 0.0281, 0.2172, 0.002], ["S", 0.0282, 0.2168, 0.1127], ["Mo", 0.5277, 0.8839, 0.0575], ["S", 0.1944, 0.5514, 0.002], ["S", 0.1952, 0.5501, 0.1128], ["Mo", 0.5287, 0.3842, 0.0573], ["S", 0.1949, 0.0502, 0.0021], ["S", 0.1937, 0.0501, 0.1128], ["Mo", 0.695, 0.7171, 0.0575], ["S", 0.3617, 0.3839, 0.0017], ["S", 0.3621, 0.3855, 0.1119], ["Mo", 0.8613, 0.0504, 0.0574], ["S", 0.5293, 0.7178, 0.002], ["S", 0.5278, 0.7169, 0.1126], ["Mo", 0.6948, 0.2172, 0.0576], ["S", 0.3599, 0.8847, 0.0032], ["S", 0.3615, 0.884, 0.1134], ["Mo", 0.8615, 0.5504, 0.0576], ["S", 0.5278, 0.2165, 0.0023], ["S", 0.5285, 0.218, 0.1131], ["Mo", 0.028, 0.8837, 0.0575], ["S", 0.6954, 0.5507, 0.002], ["S", 0.6948, 0.5505, 0.1129], ["Mo", 0.0283, 0.3839, 0.0575], ["S", 0.6943, 0.0504, 0.002], ["S", 0.6947, 0.0503, 0.1129], ["O", 0.2721, 0.1972, 0.6236], ["O", 0.2805, 0.6305, 0.5291], ["Ga", 0.4119, 0.4272, 0.7515], ["B", 0.811, 0.1218, 0.4417], ["O", 0.4547, 0.8302, 0.9157], ["O", 0.5547, 0.0396, 0.373], ["B", 0.0266, 0.7271, 0.4705], ["B", 0.9722, 0.421, 0.6934], ["B", 0.6575, 0.4301, 0.771], ["B", 0.8454, 0.8383, 0.6192], ["B", 0.2337, 0.9186, 0.8409], ["O", 0.1784, 0.1752, 0.4158], ["O", 0.166, 0.4046, 0.3697], ["B", 0.1284, 0.5741, 0.4583], ["O", 0.6495, 0.1456, 0.2998], ["O", 0.3404, 0.2273, 0.7408], ["O", 0.7121, 0.8979, 0.8538], ["O", 0.3353, 0.906, 0.2966], ["O", 0.4211, 0.0993, 0.6113], ["O", 0.5837, 0.8995, 0.5193], ["O", 0.5553, 0.6878, 0.6745], ["B", 0.436, 0.9494, 0.4004], ["O", 0.8387, 0.8724, 0.7868], ["Ga", 0.6337, 0.8368, 0.5723], ["O", 0.1226, 0.2219, 0.7261], ["O", 0.0807, 0.2689, 0.2413], ["O", 0.0211, 0.4628, 0.4797], ["Ga", 0.1995, 0.2221, 0.3513], ["Ga", 0.2013, 0.8985, 0.3477], ["B", 0.5818, 0.3717, 0.4617], ["O", 0.7711, 0.6836, 0.3674], ["O", 0.6532, 0.0996, 0.8447], ["Ga", 0.1728, 0.2657, 0.5947], ["O", 0.0319, 0.7867, 0.5124], ["O", 0.9896, 0.2056, 0.5927], ["O", 0.9029, 0.9805, 0.6273], ["O", 0.7998, 0.4733, 0.771], ["B", 0.0177, 0.2578, 0.284], ["O", 0.5877, 0.2972, 0.7937], ["O", 0.8831, 0.2297, 0.4096], ["O", 0.5074, 0.5925, 0.8571], ["O", 0.6208, 0.8633, 0.7769], ["B", 0.6753, 0.0993, 0.7286], ["O", 0.1609, 0.0326, 0.328], ["O", 0.4034, 0.5811, 0.38], ["O", 0.7451, 0.7669, 0.5855], ["O", 0.8253, 0.8343, 0.2991], ["B", 0.5714, 0.1359, 0.3391], ["O", 0.1279, 0.6993, 0.4541], ["O", 0.2866, 0.8162, 0.5737], ["Ga", 0.338, 0.5038, 0.5398], ["Ga", 0.002, 0.8716, 0.7817], ["O", 0.1288, 0.0133, 0.7448], ["Ga", 0.5865, 0.8628, 0.4574], ["B", 0.0509, 0.0524, 0.4299], ["O", 0.4414, 0.8474, 0.4254], ["O", 0.5052, 0.0765, 0.4944], ["Ga", 0.5396, 0.7605, 0.8758], ["O", 0.6799, 0.0158, 0.6946], ["B", 0.3074, 0.7746, 0.6973], ["O", 0.9649, 0.3384, 0.298], ["O", 0.0568, 0.7288, 0.3374], ["O", 0.4462, 0.2591, 0.4729], ["O", 0.447, 0.7348, 0.5919], ["Ga", 0.3783, 0.5947, 0.6502], ["Ga", 0.4526, 0.8929, 0.7847], ["O", 0.267, 0.6748, 0.6623], ["O", 0.6491, 0.2163, 0.576], ["O", 0.2705, 0.4784, 0.8809], ["O", 0.1769, 0.9559, 0.6023], ["B", 0.9267, 0.5776, 0.7489], ["O", 0.2808, 0.8837, 0.8818], ["Ga", 0.9769, 0.3587, 0.3611], ["O", 0.7773, 0.0746, 0.2513], ["B", 0.4243, 0.1303, 0.4923], ["B", 0.734, 0.7501, 0.3318], ["B", 0.1214, 0.174, 0.2267], ["O", 0.0674, 0.3768, 0.6879], ["O", 0.4167, 0.1756, 0.2675], ["Ga", 0.1828, 0.7989, 0.6339], ["B", 0.34, 0.729, 0.5628], ["B", 0.5634, 0.1996, 0.6124], ["O", 0.0127, 0.647, 0.6258], ["O", 0.5901, 0.4961, 0.4492], ["O", 0.3064, 0.4514, 0.7046], ["O", 0.5439, 0.9095, 0.2714], ["O", 0.386, 0.7353, 0.326], ["Ga", 0.1948, 0.8949, 0.5415], ["B", 0.3726, 0.8352, 0.8807], ["O", 0.2348, 0.3119, 0.5285], ["O", 0.8721, 0.364, 0.8536], ["O", 0.5118, 0.5789, 0.5153], ["B", 0.4665, 0.6827, 0.3467], ["Ga", 0.6577, 0.0976, 0.533], ["O", 0.3283, 0.4192, 0.8067], ["O", 0.2672, 0.8714, 0.6914], ["B", 0.5782, 0.594, 0.4744], ["O", 0.7924, 0.1768, 0.4839], ["O", 0.3971, 0.7842, 0.8377], ["B", 0.4253, 0.8489, 0.2979], ["Ga", 0.9163, 0.6306, 0.3764], ["O", 0.652, 0.7309, 0.4551], ["O", 0.3396, 0.9821, 0.8048], ["Ga", 0.5941, 0.8317, 0.711], ["B", 0.8956, 0.6478, 0.6396], ["B", 0.2927, 0.0899, 0.6137], ["Ga", 0.8208, 0.7981, 0.4239], ["O", 0.8975, 0.4585, 0.3877], ["B", 0.4316, 0.2402, 0.311], ["O", 0.8551, 0.3612, 0.6658], ["O", 0.9747, 0.7123, 0.7534], ["B", 0.3692, 0.4953, 0.8475], ["O", 0.8985, 0.7729, 0.6458], ["O", 0.2854, 0.0642, 0.5092], ["Ga", 0.8538, 0.3613, 0.4515], ["Ga", 0.9968, 0.9847, 0.296], ["O", 0.0262, 0.1655, 0.3187], ["O", 0.9998, 0.5232, 0.7265], ["O", 0.3681, 0.3152, 0.3228], ["B", 0.7526, 0.3918, 0.6548], ["O", 0.2978, 0.4577, 0.6041], ["Ga", 0.7603, 0.2821, 0.804], ["O", 0.0364, 0.0473, 0.4775], ["B", 0.1639, 0.3514, 0.7073], ["O", 0.5991, 0.4972, 0.751], ["O", 0.7577, 0.9854, 0.4317], ["B", 0.2644, 0.5183, 0.395], ["O", 0.3948, 0.7762, 0.7326], ["O", 0.774, 0.5242, 0.6498], ["O", 0.046, 0.0347, 0.2345], ["O", 0.1034, 0.8927, 0.8362], ["O", 0.3171, 0.9583, 0.3977], ["O", 0.7858, 0.204, 0.7516], ["O", 0.5129, 0.2194, 0.344], ["O", 0.5366, 0.0609, 0.7467], ["O", 0.6925, 0.3563, 0.4645], ["Ga", 0.4293, 0.1392, 0.7665], ["O", 0.615, 0.2825, 0.6523], ["O", 0.9152, 0.6973, 0.4397], ["O", 0.6028, 0.7365, 0.3336], ["O", 0.9673, 0.9534, 0.3986], ["O", 0.2521, 0.2296, 0.2057], ["O", 0.7481, 0.0322, 0.5842], ["B", 0.6571, 0.0436, 0.2747], ["O", 0.2356, 0.5665, 0.4348], ["Ga", 0.2239, 0.1884, 0.4847], ["B", 0.8813, 0.0757, 0.602], ["B", 0.7314, 0.8769, 0.8062], ["B", 0.1895, 0.1484, 0.7367], ["H", 0.7698, 0.9946, 0.2346], ["H", 0.2948, 0.3295, 0.2013], ["H", 0.3671, 0.9923, 0.2775], ["H", 0.3579, 0.1908, 0.245], ["H", 0.6928, 0.0338, 0.8494], ["H", 0.6503, 0.1316, 0.8765], ["H", 0.9106, 0.4642, 0.8544], ["H", 0.1758, 0.4155, 0.8707]]}, "definitions": "The barrier for holes is the channel's valence edge less the insulator's, and that for electrons is the insulator's conduction edge less the channel's. By our own rule, the glass's valence edge passes over one filled level for every 20 anions, which in oxides usually puts it 0.2 to 0.7 eV under the highest, and with nitrogen can put it further. Its conduction edge passes over up to as many empty levels that are spread over fewer than ten atoms.", "run_times": ["r²SCAN and HSE06 on the channel in our DFT code, 2 runs (3 to 12 atoms): 8 to 30 s each on 16 vCPUs (AMD EPYC, Intel Xeon).", "melt, quench and vibrations of the glass with PET-MAD, 6 runs (125 atoms): 2,158 to 3,386 s each on 4 vCPUs (AMD EPYC).", "r²SCAN relaxation of the glass in our DFT code, 6 runs (125 atoms): 205 to 811 s each on 16 vCPUs (AMD EPYC, Intel Xeon).", "levels of the glass in our DFT code, once with HSE06 and twice with dielectric-dependent PBE0, 6 runs (125 atoms): 286 to 542 s each on 16 vCPUs (AMD EPYC).", "melt and quench of the film with PET-MAD, 16 runs (157 atoms): 2,192 to 3,874 s each on 4 vCPUs (AMD EPYC).", "relaxation of the sheet on the film with PET-MAD and D3, 16 runs (193 atoms): 557 to 1,065 s each on 4 vCPUs (AMD EPYC).", "r²SCAN+rVV10 relaxation of the stack in our DFT code, 16 runs (193 atoms): 68 to 177 s each on 16 vCPUs (AMD EPYC, Intel Xeon)."]}